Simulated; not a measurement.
{"formula": "Na6SrI8", "space_group": "Fm-3m", "property": "band gap under pressure", "method": {"name": "r²SCAN+rVV10, from cells of slightly less and more volume with the shape and atoms relaxed, at 0 K", "program": "dft", "known_error": "In our tests of r²SCAN on nine mostly stiff crystals without moments, the gap's dE/d ln V was on average 1.0 eV from the measured one and its dE/dP 7 meV per GPa, though a soft crystal's error per GPa can be many times that."}, "notes": ["The slopes leave out spin–orbit coupling, which can change them.", "The remaining notes are on the crystal's structure and ground state.", "The gap of a halide in r²SCAN+rVV10 is typically 25 to 35% too narrow, by our tests.", "With spin–orbit coupling a gap in r²SCAN+rVV10 is usually too narrow, so it needn't be nearer the real one than the gap without."], "structure": {"cell": {"a": 12.84}, "sites": [["Na", "24d", 0, 0.25, 0.25], ["Sr", "4a", 0, 0, 0], ["I", "8c", 0.25, 0.25, 0.25], ["I", "24e", 0.2536, 0, 0]], "relaxed_in": "r²SCAN+rVV10", "starting_structure": "a calculated one from the Alexandria database"}, "values": {"gap_slope_with_pressure_meV_per_GPa": 161, "gap_slope_with_log_volume_eV": -2.62, "least_direct_gap_slope_with_log_volume_eV": -2.62, "hydrostatic_bulk_modulus_GPa": 16.2}, "ground_state": {"method": "r²SCAN+rVV10", "program": "dft", "energy_above_hull_meV_per_atom": 7, "band_gap_eV": 4.45, "band_gap_with_spin_orbit_eV": 4.12, "magnetic_order": "none"}, "notes_on_the_results": {"notes": ["With 2% less and more volume (steps of 0.02 in ln V), and the shape and atoms relaxed, the pressure changes by +0.34 and −0.31 GPa, which is a bulk modulus of 16.2 GPa.", "The r²SCAN+rVV10 gap changes by +53 meV when squeezed and by −52 meV when stretched, so dE/d ln V is −2.62 eV and dE/dP is 161.4 meV per GPa.", "The gap stays direct, so the least direct gap has nearly the same slope."]}, "run_times": {"this_property": ["r²SCAN+rVV10 relaxation in a fixed cell, 3 runs (15 atoms, 4×4×4 k-mesh): from 18 s (1 step) to 21 s (3 steps) on 16 vCPUs (Intel Xeon), summing to 57 s.", "r²SCAN+rVV10 single point with band energies, 3 runs (15 atoms, 16 k-points, bands at 8 k-points): 17 s each on 4 vCPUs (Intel Xeon), summing to 51 s.", "Together these used 19 vCPU-minutes."]}}